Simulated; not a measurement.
{"formula": "Ti2Rh6H", "space_group": "Fm-3m", "property": "plasma frequency and Fermi velocity", "method": {"name": "r²SCAN", "program": "The DFT code and BoltzTraP2 26.3.1", "known_error": "In our tests on 28 metals, its plasma frequencies missed the measured ones by 13% in the median and were mostly too high, most of all in the magnets Fe and FeSn, at 1.7 and 2.6 times the measured."}, "notes": ["BoltzTraP2 interpolated the bands from 72 irreducible k-points. The sums over the Fermi surface are at 300 K, without spin–orbit coupling. The plasma frequency is Drude's, unscreened. All electrons are taken to have one mean free path λ, which isn't calculated. Correlations that make electrons heavier are left out."], "structure": {"cell": {"a": 7.691}, "sites": [["Ti", "8c", 0.25, 0.25, 0.25], ["Rh", "24e", 0.2525, 0, 0], ["H", "4a", 0, 0, 0]], "relaxed_in": "r²SCAN", "starting_structure": "a calculated one, made by putting other elements into a structure from the Materials Project or the Crystallography Open Database and relaxing it with the learned potential PET-OMat"}, "values": {"plasma_frequency_eV": 5.66, "rms_fermi_velocity_1e5_m_per_s": 5.55, "resistivity_times_mean_free_path_1e-16_ohm_m2": 8.98}, "ground_state": {"method": "r²SCAN", "program": "dft", "energy_above_hull_meV_per_atom": 0, "magnetic_order": "none"}, "notes_on_the_results": {"notes": ["On their own k-mesh, these sums have 0.50 states per eV and atom at the Fermi level."]}, "run_times": {"this_property": ["r²SCAN single point with band energies, 2 runs (9 atoms, 7×7×7 k-mesh): 6 s (bands at 35 k-points) and 8 s (bands at 72 k-points) on 4 vCPUs (Intel Xeon).", "r²SCAN single point with band energies (9 atoms, 7×7×7 k-mesh, bands at 320 k-points): 12 s on 16 vCPUs (Intel Xeon).", "BoltzTraP2, band interpolation and Boltzmann transport, 2 runs (9 atoms, 11 bands): 9 s (72 irreducible k-points) and 12 s (35 irreducible k-points) on 4 vCPUs (AMD EPYC).", "Together these used 5.5 vCPU-minutes."]}}